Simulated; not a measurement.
{"formula": "RbTl2CaCl5", "space_group": "Immm", "property": "effective masses", "method": {"name": "r²SCAN+rVV10 without spin–orbit coupling or phonons, as the bare bands' conductivity masses, averaged over each edge's carriers at 300 K", "program": "The DFT code and BoltzTraP2 26.3.1", "known_error": "Without spin–orbit coupling, masses in compounds of Tl, Pb, Bi, Po or At can be far off, and in our tests on two lead chalcogenides were about four times the measured ones or more."}, "notes": ["A carrier's mass is the harmonic mean over directions.", "The distance to the next band is the least at one k-point, among the states within 0.1 eV of the edge.", "Spin–orbit coupling on its heavy atoms can change the masses markedly.", "Coordinates of k are in the reciprocal axes of the conventional cell.", "The remaining notes are on the crystal's structure and ground state.", "Without spin–orbit coupling, the gap in r²SCAN+rVV10 of a halide of Tl or Pb is typically about 10% too narrow.", "With spin–orbit coupling a gap in r²SCAN+rVV10 is usually too narrow, so it needn't be nearer the real one than the gap without."], "caution": "Some of these results are doubtful; see the notes after them.", "structure": {"cell": {"a": 5.167, "b": 7.39, "c": 15.28}, "sites": [["Rb", "2a", 0, 0, 0], ["Tl", "4j", 0.5, 0, 0.2906], ["Ca", "2c", 0.5, 0.5, 0], ["Cl", "2d", 0.5, 0, 0.5], ["Cl", "8l", 0, 0.2532, 0.3721]], "relaxed_in": "r²SCAN+rVV10", "starting_structure": "a calculated one from the Alexandria database"}, "values": {"electron_mass_mₑ": 1.5, "electron_masses_by_direction_mₑ": {"along a": 1.3, "along c": 1.7, "along b": 1.7}, "electron_density_of_states_mass_mₑ": 2.8, "effective_density_of_conduction_states_at_300_K_per_cm3": 1.1e+20, "conduction_bottom_at": "near k = (0, 0.33, 1)", "distance_to_the_next_conduction_band_eV": 0.2, "hole_mass_mₑ": 0.95, "hole_masses_by_direction_mₑ": {"along c": 0.41, "along a": 2.8, "along b": 3.0}, "hole_density_of_states_mass_mₑ": 1.4, "effective_density_of_valence_states_at_300_K_per_cm3": 4.2e+19, "valence_top_at": "zone-boundary point k = (0, 0, 1)", "distance_to_the_next_valence_band_eV": 0.53}, "ground_state": {"method": "r²SCAN+rVV10", "program": "dft", "energy_above_hull_meV_per_atom": 66, "magnetic_order": "none"}, "notes_on_the_results": {"notes": ["HSE06 puts the conduction bottom at zone-boundary point k = (0, 0, 1), so the electrons' masses may differ from these."]}, "run_times": {"this_property": ["r²SCAN+rVV10 single point with band energies, 2 runs (9 atoms, 45 k-points): 9 s (bands at 1 k-point) and 17 s (bands at 40 k-points) on 4 vCPUs (Intel Xeon).", "r²SCAN+rVV10 single point with band energies, 5 runs (9 atoms, 45 k-points): from 7 s (bands at 92 k-points) to 21 s (bands at 320 k-points) on 16 vCPUs (Intel Xeon), summing to 65 s.", "BoltzTraP2, band interpolation and Boltzmann transport (9 atoms, 5 bands, 607 irreducible k-points): 15 s on 4 vCPUs (AMD EPYC).", "Together these used 20 vCPU-minutes."]}}